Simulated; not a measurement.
{"formula": "Y3NS3", "space_group": "P2_1/c", "property": "electric field gradients and quadrupole couplings", "method": {"name": "r²SCAN", "program": "dft", "known_error": "In our tests on 74 crystals, 83 quadrupole couplings of various elements lay typically 10% from the measured ones, and within 25% four times in five, though small ones can be far off."}, "notes": ["The gradients are for atoms at rest. Vzz is the tensor's principal value of largest size. A coupling is the size of eQVzz/h, for the isotope's tabulated quadrupole moment Q (Stone, IAEA, INDC(NDS)-0833, 2021). A site's number counts its element's sites in the structure's order.", "The remaining notes are on the crystal's structure and ground state.", "The gap in r²SCAN is typically 20 to 30% too narrow, by our tests."], "caution": "Some of these results are doubtful; see the notes after them.", "structure": {"cell": {"a": 7.379, "b": 11.22, "c": 7.841, "beta": 106.14}, "sites": [["Y", "4e", 0.1247, 0.0404, 0.3558], ["Y", "4e", 0.2673, 0.7205, 0.1403], ["Y", "4e", 0.3295, 0.0971, 0.8164], ["N", "4e", 0.1773, 0.5354, 0.128], ["S", "4e", 0.0022, 0.7267, 0.8048], ["S", "4e", 0.296, 0.5278, 0.5964], ["S", "4e", 0.4536, 0.1996, 0.5359]], "relaxed_in": "r²SCAN", "starting_structure": "a guess, made by putting other elements into another crystal's structure, and relaxing or resizing it with learned potentials"}, "values": {"sites": {"Y1": {"Vzz_1e21_V_per_m2": -12.1, "asymmetry": 0.97}, "Y2": {"Vzz_1e21_V_per_m2": -11.7, "asymmetry": 0.76}, "Y3": {"Vzz_1e21_V_per_m2": -10.0, "asymmetry": 0.21}, "N": {"Vzz_1e21_V_per_m2": 1.12, "asymmetry": 0.18, "Vzz_axis": "at 86° to its shortest bond (to Y)", "isotope": "14N", "quadrupole_coupling_size_MHz": 0.554, "highest_NQR_line_MHz": 0.441}, "S1": {"Vzz_1e21_V_per_m2": 1.91, "asymmetry": 0.64, "isotope": "33S", "quadrupole_coupling_size_MHz": 3.21, "highest_NQR_line_MHz": 1.71}, "S2": {"Vzz_1e21_V_per_m2": 1.57, "asymmetry": 0.67, "isotope": "33S", "quadrupole_coupling_size_MHz": 2.63, "highest_NQR_line_MHz": 1.41}, "S3": {"Vzz_1e21_V_per_m2": -3.62, "asymmetry": 0.31, "isotope": "33S", "quadrupole_coupling_size_MHz": 6.08, "highest_NQR_line_MHz": 3.09}}}, "ground_state": {"method": "r²SCAN", "program": "dft", "energy_above_hull_meV_per_atom": 42, "magnetic_order": "none"}, "notes_on_the_results": {"notes": ["By Löwdin's projections, N's p orbital along the axis of Vzz holds 1.41 electrons, and the two across it 1.42 each on average. These counts move charge from anions to cations, so they compare only between sites with like neighbours, and to about 0.03 electron. In our tests an imbalance of under 0.2 electron followed the gradient poorly.", "Where the asymmetry is near 1, Vzz's sign and axis say little.", "The remaining notes are on the crystal's structure and ground state.", "Another structure of this formula, one built by analogy with a form of Dy₃NS₃, in space group Pnma, lies 34 meV per atom below the crystal."]}, "run_times": {"this_property": ["r²SCAN single point with electric field gradients (28 atoms, 60 k-points): 16 s on 16 vCPUs (AMD EPYC).", "r²SCAN single point (28 atoms, 60 k-points): 17 s on 16 vCPUs (Intel Xeon).", "Together these used 8.8 vCPU-minutes."]}}